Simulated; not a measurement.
{"formula": "Y2NiRh", "space_group": "P4/mmm", "property": "electric field gradients and quadrupole couplings", "method": {"name": "r²SCAN", "program": "our DFT code", "known_error": "In our tests on 74 crystals, 83 quadrupole couplings of various elements lay typically 10% from the measured ones, and within 25% four times in five, though small ones can be far off."}, "notes": ["The gradients are for atoms at rest. Vzz is the tensor's principal value of largest size. A coupling is the size of eQVzz/h, for the isotope's tabulated quadrupole moment Q (Stone, IAEA, INDC(NDS)-0833, 2021).", "The gradient at Ni is less sure than the known error says. In our repeats of gradients over 0.3 × 10²¹ V/m² that passed our other checks, our DFT code's and VASP's sizes differed by over a quarter at 17 of 48 sites of Ni and 12 of 44 of Ir, against 4% of all others."], "caution": "Some of these results are doubtful; see the notes after them.", "structure": {"cell": {"a": 4.807, "c": 3.393}, "sites": [["Y", "2e", 0, 0.5, 0.5], ["Ni", "1a", 0, 0, 0], ["Rh", "1c", 0.5, 0.5, 0]], "relaxed_in": "r²SCAN", "starting_structure": "a calculated one from the Alexandria database"}, "values": {"sites": {"Y": {"Vzz_1e21_V_per_m2": -2.47, "asymmetry": 0.73}, "Ni": {"Vzz_1e21_V_per_m2": 0.03}, "Rh": {"Vzz_1e21_V_per_m2": -0.93, "asymmetry": 0.0}}}, "ground_state": {"method": "r²SCAN", "program": "our DFT code", "energy_above_hull_meV_per_atom": 38, "magnetic_order": "none"}, "notes_on_the_results": {"notes": ["At Ni, a coarser mesh of k-points changes the gradient by 107%.", "By Löwdin's projections, Ni's d orbitals hold 8.91 electrons, and dxy + dx²−y² − (dxz + dyz)/2 − dz² is 0.00, with z along the axis of Vzz. These counts move charge from anions to cations, so they compare only between sites with like neighbours, and to about 0.03 electron. A positive imbalance makes Vzz more positive, but uneven p orbitals, which aren't counted, often outweigh it.", "At Y and Rh, a coarser mesh of k-points may change the gradient by up to a quarter, or by 0.04 × 10²¹ V/m² where it is small.", "At Ni the asymmetry comes out as 0.00, with Vzz along c, and 61Ni's coupling and highest NQR line as 0.125 and 0.062 MHz. Only Vzz is given as a value, and it shows only that the gradient is near zero, since in a metal so small a one may be mostly the k-mesh's noise.", "The remaining notes are on the crystal's structure and ground state.", "Another structure of this formula, one from Alexandria in space group P2_1/m, lies 28 meV per atom below the crystal."]}, "run_times": {"this_property": ["Our DFT code, r²SCAN single point with electric field gradients (4 atoms, 12,716 k-points): 14 s on 16 vCPUs (AMD EPYC).", "Our DFT code, r²SCAN single point with electric field gradients (4 atoms, 4,896 k-points): 52 s on 4 vCPUs (Intel Xeon).", "Our DFT code, r²SCAN single point (4 atoms, 2,548 k-points): 40 s on 4 vCPUs (Intel Xeon).", "Together these used 9.9 vCPU-minutes."]}}